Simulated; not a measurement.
{"formula": "V12IrGa3", "space_group": "Pmmm", "property": "magnetic moments under pressure", "method": {"name": "r²SCAN, from cells of slightly less and more volume with the shape and atoms relaxed, at 0 K", "program": "dft", "known_error": "In our tests of r²SCAN on three strongly magnetic metals, the net moment's fall with pressure was within 12% of the measured one in two of them, but three times too small in YFe₂, and in 29 crystals whose d ln m/d ln V was 1 or more, another meta-GGA found no magnetic order in half, and typically differed by a factor of two in the rest."}, "notes": ["The values leave out spin–orbit coupling."], "caution": "Some of these results are doubtful; see the notes after them.", "structure": {"cell": {"a": 4.745, "b": 4.768, "c": 9.531}, "sites": [["V", "2i", 0.2526, 0, 0], ["V", "2j", 0.251, 0, 0.5], ["V", "2r", 0, 0.5, 0.1196], ["V", "2r", 0, 0.5, 0.3696], ["V", "4v", 0.5, 0.2548, 0.2483], ["Ir", "1f", 0.5, 0.5, 0], ["Ga", "1h", 0.5, 0.5, 0.5], ["Ga", "2q", 0, 0, 0.2502]], "relaxed_in": "r²SCAN", "starting_structure": "a calculated one from the Alexandria database"}, "values": {"log_moment_slope_with_log_volume": null, "hydrostatic_bulk_modulus_GPa": null}, "ground_state": {"method": "r²SCAN", "program": "dft", "energy_above_hull_meV_per_atom": 25, "magnetic_order": "antiferromagnetic", "kind_of_order_is_decided_in_this_method": false}, "notes_on_the_results": {"notes": ["Under pressure the cell's shape doesn't follow smoothly, so the numbers that follow may be far off, and don't count as results. With 2% less and more volume (steps of 0.02 in ln V), and the shape and atoms relaxed, in the same magnetic order, the pressure changes by +3.50 and −1.88 GPa, which is a bulk modulus of 134 GPa. Each 1% of volume changes a by 0.38%, b by 0.29% and c by 0.33%. The integral of the spin density's size, which is 0.33 μB per atom, changes by −49.02% when squeezed and by +65.41% when stretched, so d ln m/d ln V is 28.61.", "Its elastic constants didn't settle whether the structure is mechanically stable, and these results are for it with its symmetry kept.", "The remaining notes are on the crystal's structure and ground state.", "The magnetic order is undecided, since the lowest states are too close to rank with confidence. DFT often gives a metal weak moments that the real one lacks, so this one's may not be real.", "In its magnetic order, a distortion strains the crystal by up to 0.5% and shifts atoms by up to 0.05 Å, which is averaged out in the structure that is given."]}, "run_times": {"this_property": ["r²SCAN relaxation in a fixed cell, 11 runs (16 atoms, 448 k-points, spin-polarised): from 2.5 min (2 steps) to 15 min (6 steps) on 16 vCPUs, summing to 90 min."]}}